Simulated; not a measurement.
{"formula": "SrAg2MnBr8", "space_group": "P2/m", "property": "orbital make-up of the electronic states", "method": {"name": "r²SCAN+U+rVV10 (U = 1.7 eV on Mn), with Löwdin's projections of the states", "program": "our DFT code", "known_error": "In our tests on eleven compounds of Cr to Ni, VASP's U, which acts on other orbitals than our DFT code's, gave the d states 1 to 9 points more of the valence edge, in one made the lowest empty state another band's, and moved the d states' centre up by up to 0.4 eV and the anion's p down by up to 0.6 in the five where those were compared, while another choice of orbitals often changes a share by 10 to 60% of itself."}, "notes": ["Our DFT code projects the states on free atoms' orbitals, made orthogonal by Löwdin's method, and our own script averages over energy, so counts and shares are approximate.", "A shell's centre is the mean energy of the middle 80% of its filled states, over all its element's atoms, and its marks are the means around their 10% and 90% points. Its count includes its share of the bonds, so a formally empty shell has one too.", "Energies are from the Fermi level, and states are counted down to −12 eV, or −17 for Br 4p. A shell may have gaps between its marks, so its centre is a mean and needn't be a level. Weight in a distant band can pull a mark far out, and the centre too.", "The U lowers the filled states of the shell that it acts on and raises the empty ones, so these figures depend on its size.", "Densities of states are of both spins, and are converged to about 5%, except beside narrow peaks and in dips. Those at the Fermi level are averaged over about 0.1 eV, so beside a steep edge they take in its tail.", "The rest of the states lies in shells that aren't named, such as most elements' outer s, or in no orbital, as between the atoms. Most metals' empty p shells aren't projected on, so their neighbours' counts and shares take in part of that weight.", "The empty d shell of Sr is projected on for the shares, and not for the counts.", "The d shell of Sr is wide enough to take in part of the neighbours' states, so its weight at the Fermi level can be too high.", "These states are calculated without spin–orbit coupling, which would split Br 4p.", "The remaining notes are on the crystal's structure and ground state.", "r²SCAN+U+rVV10 can choose the wrong magnetic order, or give one to a crystal that really has none."], "caution": "The crystal's structure or ground state is in some doubt; see the notes after the results.", "structure": {"cell": {"a": 6.742, "b": 8.089, "c": 7.028, "beta": 115.42}, "sites": [["Ag", "2i", 0, 0.254, 0], ["Sr", "1c", 0, 0, 0.5], ["Mn", "1f", 0, 0.5, 0.5], ["Br", "2m", 0.2551, 0, 0.2263], ["Br", "2n", 0.2343, 0.5, 0.2563], ["Br", "4o", 0.2666, 0.2838, 0.7473]], "relaxed_in": "r²SCAN+U+rVV10 (U = 1.7 eV on Mn)", "starting_structure": "a calculated one from the Alexandria database"}, "values": {"filled_shells": {"Ag 4d": {"electrons_per_atom": 9.7, "centre_eV": -3.1, "lower_mark_eV": -4.2, "upper_mark_eV": -1.3}, "Mn 3d": {"electrons_per_atom": 5.2, "centre_eV": -3.77, "lower_mark_eV": -4.4, "upper_mark_eV": -1.6}, "Br 4p": {"electrons_per_atom": 5.5, "centre_eV": -2.2, "lower_mark_eV": -4.0, "upper_mark_eV": -0.7}}, "states_at_the_fermi_level_per_eV_per_atom": 0.41, "mean_states_per_eV_per_atom_in_ranges_from_the_fermi_level": {"−1.5 to 0 eV": 0.88, "−0.3 to 0 eV": 0.6, "0 to 0.3 eV": 0.44, "0 to 1.5 eV": 0.11}, "shares_at_the_fermi_level_percent": {"Br 4p": 71, "Ag 4d": 20, "Mn 3d": 7, "the rest": 1}, "states_at_the_fermi_level_per_eV_per_atom_of_its_element": {"Ag 4d": 0.49, "Sr 4d": 0.017, "Mn 3d": 0.37, "Br 4p": 0.44}}, "ground_state": {"method": "r²SCAN+U+rVV10", "program": "our DFT code", "energy_above_hull_meV_per_atom": 62, "magnetic_order": "ferromagnetic"}, "notes_on_the_results": {"notes": ["Within 1.5 eV of the Fermi level the density of states, per eV and atom and averaged over about 0.1 eV, is highest (1.32) at the lower end of that range. Within 1.5 eV of the Fermi level it is lowest (0.000) at the upper end of that range.", "The remaining notes are on the crystal's structure and ground state.", "The electrons with a U may settle in several states, and this is the lowest that a search found in this cell.", "The crystal comes out as a metal with its U, which suits insulators: a U favours moments, and an order of charges or orbitals that would open a gap can be missed."]}, "run_times": {"this_property": ["Our DFT code, r²SCAN+U+rVV10 single point with density of states, 2 runs (12 atoms, 180 k-points, 968-point k-mesh for the density of states, spin-polarised): 2.3 to 3.9 min each on 16 vCPUs (Intel Xeon).", "Of these, the runs added for the analysis of the shells (methods run: r²SCAN+U+rVV10) used 36 vCPU-minutes.", "Of these, the runs added for the analysis of the Fermi level (methods run: r²SCAN+U+rVV10) used 63 vCPU-minutes.", "A calculation may also rest on runs that weren't added for it."]}}